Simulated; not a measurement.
{"material": "amorphous SiO₂/largely crystalline HfO₂ with an oxide layer of Hg, at 10.9×10¹⁴ cations/cm²", "family": "thinner and thicker dipole layers between amorphous silica and largely crystalline hafnia", "design": {"dopant": "Hg", "codopant": null, "share": 50, "cations": 12}, "added_cations_1e14_per_cm2": {"Hg": 10.88}, "method": "Learned potentials made this structure. NEP89 quenched the two films, and PET-MAD relaxed them, and then, with every mass set to 25 u, melted the middle of the stack at 5000 K, held it at 3200 K for 4.5 ps, cooled it to 1400 K in 9 ps and then to 100 K, and relaxed it. r²SCAN at 500 eV (PAW, Γ point, dipole correction) then relaxed it for up to 12 steps, towards 0.12 eV/Å. Atoms tagged 0 stayed where the potentials put them, and those tagged 2 moved as one body. The undoped stacks' and crystalline oxides' values were calculated beforehand in the DFT code, with the same PAW files. A threshold shift is the vacuum step of a blank, which is the same stack with a layer of HfO₂, less this stack's. The blank's layer has as many cations as this one. What HSE06 adds to the blank is taken from a blank with eight. No cell was tested for whether bonds still join the silica to the hafnia.", "check_against_measurements": "At this dose the method failed its check. With La, Al and Y, mean shifts from the blank were 0.37 V off, where predicting no shift gives 0.29, though the three came out in the measured order. From the stack with no layer, which wasn't the check's zero, they were 0.20 V off. The measured values were interpolated or scaled from other doses, and the other elements and quantities are unchecked at this one. No measured shift was compared for Hg.", "limits": "There is no silicon channel, gate metal or fixed charge, and the layer was put at the interface by hand. The potentials have no explicit long-range electrostatics. PET-MAD's energies favour large dipoles more than r²SCAN's do, so it probably exaggerates differences between layers. The slab's free faces can set its gap. The melt's height is fixed by an assumed volume for each oxide, which the added thickness mostly repeats.", "note": "This is one small glass. Its step scatters from glass to glass by 0.6 to 1.2 V, depending on the layer, so only the mean of many is a prediction. A state's shares are as the DFT code divides it among the atoms, and another division would give other shares.", "zero_of_the_shifts": "The blank only adds HfO₂ to HfO₂, which should shift nothing, yet its vacuum step lies 0.41 ± 0.05 V from that of the stack with no layer, for an unknown cause. So the zero of these shifts is unsure by about that much, and those from the blank were mostly more negative than the measured ones.", "left_out_of_the_mean_because": "the gap was under 0.2 eV", "r2SCAN": {"vacuum_step_hafnia_less_silica_eV": -1.679, "slab_gap_eV": 0.149, "highest_filled_state_shares": {"O": 0.87, "Si": 0.01, "Hf": 0.01, "Hg": 0.11}, "lowest_empty_state_shares": {"O": 0.74, "Si": 0.0, "Hf": 0.03, "Hg": 0.22}, "threshold_shift_V": 0.281, "largest_force_left_eV_per_angstrom": 1.182, "dopants": {"Hg": {"effective_coordination_number": 2.28, "oxygen_bond_angstrom": 2.084, "share_of_its_oxygens_on_Si": 0.05, "share_of_its_oxygens_on_Hf": 0.79}}, "Si_O_Si_bridges": 47, "oxygens_on_one_Si": 3, "O_O_bonds": 0}, "structure_from_the_learned_potentials": {"cell_angstrom": [10.5, 10.5, 31.0], "elements": "O Si O O O Si Si Si Si O O Si O O Si O O Si O O O Si O O O O O Si Si Si O O O O O Si O Si O Si O O O Si Si O O O Si Si O O Si O Si O O O O O O Si O O Si O O O O O O Si Hf O O Hf O Hf O Hf O O Hf O Hf O O O O O Hf Hf Hf O O Hf O O O Hf O Hf O Hf O O O O Hf Hf Hf Hf O Hf O O O Hf O O O O O Hf O Hf O O O O Hf O O O O Hf O O O O O Hf O O O Hg Hg Hg O O Hg Hg O O Hg Hg O O Hg O Hg Hg Hg O Hg O O O", "tags": "000101101000011110101101111000110100010111000001100111101000011001010111222211211122221111112221221122221111221112222112212122111112211121222211111111111111111111111111", "positions_angstrom": [[9.705, 2.914, 5.581], [5.353, 4.503, 6.992], [2.316, 9.972, 6.106], [5.996, 3.697, 10.921], [0.91, 6.389, 7.921], [9.317, 6.226, 12.225], [5.293, 10.296, 11.934], [0.956, 6.766, 6.322], [1.927, 5.238, 11.19], [6.154, 0.969, 8.187], [7.594, 1.298, 6.019], [10.492, 2.656, 8.731], [0.578, 3.699, 7.636], [7.743, 8.616, 10.576], [4.917, 2.536, 11.301], [2.102, 8.281, 12.89], [2.12, 9.855, 10.498], [9.18, 1.547, 6.357], [5.353, 10.022, 10.327], [6.654, 5.392, 6.612], [0.98, 4.084, 11.814], [2.262, 9.668, 12.149], [1.204, 1.643, 9.109], [1.076, 0.174, 12.692], [8.251, 7.362, 12.833], [5.741, 1.375, 12.13], [8.934, 4.596, 12.27], [7.882, 5.614, 7.618], [3.874, 9.891, 6.642], [2.011, 6.292, 9.107], [1.504, 6.754, 10.579], [6.506, 6.242, 10.31], [5.508, 2.968, 6.475], [7.565, 1.77, 15.574], [10.183, 0.298, 6.008], [0.75, 9.684, 6.571], [4.953, 0.424, 5.94], [7.843, 7.14, 9.917], [9.308, 1.839, 7.956], [3.659, 4.345, 13.281], [10.148, 0.14, 10.491], [3.718, 3.047, 12.262], [0.666, 5.363, 5.499], [6.073, 1.426, 6.622], [3.725, 6.947, 6.804], [9.153, 5.271, 6.773], [5.13, 4.514, 8.613], [2.35, 4.764, 9.673], [9.969, 3.498, 11.635], [10.303, 4.247, 6.314], [4.221, 5.457, 6.347], [9.815, 3.308, 10.036], [0.991, 0.068, 9.559], [8.909, 9.984, 12.647], [6.304, 4.73, 9.724], [3.804, 10.355, 8.206], [9.746, 2.048, 12.354], [2.442, 7.147, 5.868], [4.506, 8.368, 6.567], [0.769, 9.697, 8.204], [0.193, 8.203, 6.105], [7.852, 8.824, 12.198], [5.193, 4.496, 13.826], [7.91, 7.113, 8.268], [4.909, 0.551, 9.156], [0.216, 6.366, 12.956], [7.689, 4.542, 8.839], [4.343, 1.865, 9.938], [3.37, 6.848, 8.401], [3.787, 10.189, 12.482], [9.181, 6.503, 10.597], [10.099, 0.463, 12.091], [0.852, 6.677, 25.062], [0.843, 2.674, 23.494], [0.851, 5.2, 23.679], [4.349, 1.423, 25.075], [4.343, 9.061, 19.749], [2.764, 10.499, 19.381], [2.601, 5.526, 25.495], [0.919, 8.203, 21.31], [9.552, 9.118, 21.898], [6.37, 9.333, 12.687], [6.099, 4.086, 23.968], [6.101, 0.274, 25.501], [0.848, 1.419, 25.074], [7.847, 10.453, 23.68], [0.778, 6.983, 15.655], [4.537, 1.059, 19.569], [2.604, 9.298, 21.914], [6.124, 5.766, 18.157], [8.034, 7.851, 21.365], [9.424, 6.706, 16.348], [7.85, 6.675, 25.065], [4.346, 7.923, 23.487], [0.849, 10.455, 23.673], [9.477, 5.117, 20.033], [2.598, 2.716, 25.449], [7.845, 2.676, 23.489], [9.746, 1.504, 21.376], [0.872, 2.708, 21.373], [6.102, 7.966, 25.442], [7.849, 1.424, 25.073], [4.35, 10.451, 23.686], [2.599, 4.084, 23.973], [9.544, 3.985, 21.852], [6.149, 8.999, 21.801], [2.383, 1.407, 20.868], [3.695, 7.184, 14.97], [6.099, 9.338, 23.97], [9.598, 9.34, 23.959], [4.276, 2.457, 21.233], [1.957, 6.665, 14.112], [9.035, 8.625, 16.65], [4.35, 6.67, 25.07], [2.593, 7.968, 25.44], [9.592, 2.72, 25.451], [7.845, 7.926, 23.48], [6.133, 10.267, 20.07], [9.445, 5.987, 18.182], [9.6, 5.531, 25.493], [4.349, 5.199, 23.679], [10.006, 6.832, 20.911], [9.6, 7.971, 25.43], [4.075, 7.888, 21.339], [4.346, 2.672, 23.49], [2.598, 9.337, 23.965], [2.939, 5.179, 17.42], [2.022, 1.326, 18.069], [2.392, 7.028, 20.701], [6.104, 1.282, 21.505], [6.059, 4.942, 20.136], [9.601, 0.276, 25.49], [6.1, 5.524, 25.493], [6.234, 10.016, 17.831], [7.791, 0.984, 19.661], [7.898, 2.366, 21.281], [2.595, 0.274, 25.494], [10.491, 0.734, 15.243], [7.849, 5.203, 23.677], [0.852, 7.925, 23.476], [6.096, 2.717, 25.444], [9.598, 4.088, 23.974], [6.134, 3.772, 21.832], [0.525, 3.812, 19.723], [9.383, 4.504, 15.837], [4.753, 3.985, 17.127], [5.568, 1.471, 17.279], [2.089, 3.386, 18.096], [4.511, 3.701, 19.722], [3.162, 5.56, 12.215], [9.585, 10.473, 19.513], [8.242, 10.329, 15.916], [7.857, 3.72, 19.662], [7.529, 6.42, 15.64], [10.151, 2.678, 15.57], [6.421, 2.972, 14.429], [2.644, 3.714, 21.917], [5.186, 6.36, 21.055], [2.731, 7.194, 17.564], [7.614, 8.766, 19.692], [6.43, 7.88, 17.851], [5.621, 6.81, 15.162], [1.296, 10.167, 16.346], [7.719, 6.013, 20.722], [7.693, 4.347, 17.21], [2.526, 4.593, 14.376], [0.903, 9.515, 19.736], [2.652, 9.246, 17.564]]}, "structure_after_r2SCAN": {"cell_angstrom": [10.5, 10.5, 31.0], "elements": "O Si O O O Si Si Si Si O O Si O O Si O O Si O O O Si O O O O O Si Si Si O O O O O Si O Si O Si O O O Si Si O O O Si Si O O Si O Si O O O O O O Si O O Si O O O O O O Si Hf O O Hf O Hf O Hf O O Hf O Hf O O O O O Hf Hf Hf O O Hf O O O Hf O Hf O Hf O O O O Hf Hf Hf Hf O Hf O O O Hf O O O O O Hf O Hf O O O O Hf O O O O Hf O O O O O Hf O O O Hg Hg Hg O O Hg Hg O O Hg Hg O O Hg O Hg Hg Hg O Hg O O O", "tags": "000101101000011110101101111000110100010111000001100111101000011001010111222211211122221111112221221122221111221112222112212122111112211121222211111111111111111111111111", "positions_angstrom": [[9.705, 2.914, 5.581], [5.353, 4.503, 6.992], [2.316, 9.972, 6.106], [6.08, 3.652, 10.895], [0.91, 6.389, 7.921], [9.436, 6.207, 12.126], [5.36, 10.296, 11.925], [0.956, 6.766, 6.322], [1.63, 5.502, 11.342], [6.154, 0.969, 8.187], [7.594, 1.298, 6.019], [10.492, 2.656, 8.731], [0.578, 3.699, 7.636], [7.804, 8.58, 10.604], [4.965, 2.542, 11.319], [2.082, 8.377, 12.822], [2.186, 9.952, 10.485], [9.18, 1.547, 6.357], [5.398, 10.022, 10.322], [6.654, 5.392, 6.612], [1.004, 4.005, 11.852], [2.314, 9.769, 12.116], [1.204, 1.643, 9.109], [1.124, 0.259, 12.696], [8.522, 7.399, 12.852], [5.781, 1.375, 12.148], [8.986, 4.602, 12.321], [7.882, 5.614, 7.618], [3.874, 9.891, 6.642], [2.011, 6.292, 9.107], [1.459, 6.979, 10.479], [6.51, 6.232, 10.323], [5.508, 2.968, 6.475], [7.474, 2.381, 15.272], [10.183, 0.298, 6.008], [0.75, 9.684, 6.571], [4.953, 0.424, 5.94], [7.842, 7.12, 9.902], [9.308, 1.839, 7.956], [3.784, 4.632, 13.158], [10.182, 0.107, 10.497], [3.881, 3.21, 12.334], [0.666, 5.363, 5.499], [6.073, 1.426, 6.622], [3.725, 6.947, 6.804], [9.153, 5.271, 6.773], [5.13, 4.514, 8.613], [2.211, 4.853, 9.868], [10.0, 3.47, 11.635], [10.303, 4.247, 6.314], [4.221, 5.457, 6.347], [9.811, 3.313, 10.038], [1.01, 0.075, 9.54], [8.958, 10.016, 12.663], [6.31, 4.724, 9.712], [3.804, 10.355, 8.206], [9.702, 2.037, 12.331], [2.442, 7.147, 5.868], [4.506, 8.368, 6.567], [0.769, 9.697, 8.204], [0.193, 8.203, 6.105], [7.948, 8.823, 12.207], [5.343, 5.108, 13.368], [7.91, 7.113, 8.268], [4.909, 0.551, 9.156], [0.517, 6.233, 12.564], [7.689, 4.542, 8.839], [4.344, 1.847, 9.99], [3.37, 6.848, 8.401], [3.855, 10.196, 12.494], [9.182, 6.433, 10.532], [10.141, 0.487, 12.076], [0.532, 8.0, 24.92], [0.524, 3.998, 23.352], [0.532, 6.523, 23.536], [4.03, 2.746, 24.932], [4.045, 10.263, 19.685], [2.372, 11.643, 19.523], [2.282, 6.85, 25.352], [0.552, 9.374, 21.229], [9.227, 10.418, 21.764], [6.443, 9.311, 12.686], [5.78, 5.41, 23.826], [5.782, 1.598, 25.358], [0.528, 2.743, 24.932], [7.528, 11.777, 23.538], [0.537, 7.363, 15.291], [4.106, 2.254, 19.579], [2.247, 10.61, 21.685], [5.541, 7.15, 17.965], [7.716, 9.114, 21.252], [9.182, 7.256, 16.021], [7.531, 7.999, 24.923], [4.027, 9.247, 23.344], [0.53, 11.778, 23.53], [9.15, 6.421, 19.77], [2.279, 4.04, 25.306], [7.525, 4.0, 23.346], [9.466, 2.91, 20.913], [0.649, 4.18, 21.212], [5.783, 9.289, 25.3], [7.53, 2.748, 24.93], [4.031, 11.774, 23.543], [2.28, 5.408, 23.83], [9.185, 5.175, 21.691], [5.861, 10.244, 21.614], [2.008, 2.744, 20.815], [3.641, 7.718, 15.023], [5.78, 10.661, 23.828], [9.279, 10.664, 23.816], [3.946, 3.759, 21.09], [2.06, 6.903, 14.11], [8.434, 9.048, 15.761], [4.031, 7.994, 24.927], [2.274, 9.292, 25.297], [9.273, 4.044, 25.308], [7.526, 9.249, 23.337], [5.732, 11.532, 19.983], [9.211, 7.232, 17.976], [9.281, 6.854, 25.35], [4.029, 6.523, 23.537], [9.625, 7.997, 20.959], [9.281, 9.295, 25.287], [3.736, 9.084, 21.244], [4.027, 3.996, 23.347], [2.279, 10.66, 23.822], [2.525, 6.041, 17.122], [1.526, 2.285, 18.111], [2.045, 8.268, 20.581], [5.773, 2.585, 21.384], [5.716, 6.291, 19.866], [9.282, 1.6, 25.348], [5.78, 6.848, 25.351], [5.788, 11.199, 17.82], [7.402, 2.353, 19.538], [7.471, 3.798, 21.184], [2.276, 1.598, 25.351], [10.369, 1.364, 15.112], [7.53, 6.527, 23.535], [0.532, 9.249, 23.334], [5.777, 4.04, 25.301], [9.278, 5.412, 23.831], [5.867, 5.109, 21.646], [0.29, 5.245, 19.579], [9.43, 5.033, 16.35], [4.49, 5.119, 16.996], [5.655, 2.628, 17.074], [1.714, 4.271, 17.808], [4.247, 4.919, 19.534], [3.013, 5.763, 12.226], [9.094, 11.804, 19.698], [7.985, 10.917, 15.313], [7.517, 5.04, 19.506], [7.401, 6.399, 15.34], [10.001, 3.248, 15.671], [6.585, 3.677, 14.024], [2.367, 5.102, 21.743], [4.834, 7.561, 20.975], [2.344, 8.01, 17.603], [7.563, 10.233, 19.568], [5.762, 9.152, 17.679], [5.566, 7.173, 14.993], [1.014, 10.901, 16.414], [7.346, 7.462, 20.254], [7.325, 4.864, 17.027], [2.898, 4.857, 14.495], [0.358, 10.766, 19.694], [2.193, 10.042, 17.798]]}, "run_times": ["melt and quench of 2 cells with the learned potential PET-MAD, 64 runs (168 atoms): 2,185 to 7,542 s each on 4 vCPUs (AMD EPYC, Intel Xeon).", "r²SCAN relaxation, 117 runs (168 atoms): 182 to 1,627 s each on 16 vCPUs (AMD EPYC, Intel Xeon).", "HSE06 single point, 3 runs (168 atoms): 560 to 1,955 s each on 16 vCPUs (AMD EPYC, Intel Xeon)."]}